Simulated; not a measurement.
{"formula": "NiCoRhO4", "space_group": "P4_122", "property": "relaxed structure and formation energy", "method": {"name": "r²SCAN+U (U = 2.4 eV on Ni and 2.3 eV on Co)", "program": "dft", "known_error": "On oxides and halides with a U in our tests, it missed measured formation enthalpies by 0.03 eV per atom and volumes by 1% on average. Its competing phases and elements may have used any of our builds. Put on one zero, their energies agreed within 0.13 meV per atom in nine of ten, but about one magnetic run in fifty ended in another state."}, "notes": ["A learned potential took the relaxation's first steps, and DFT finished it. No distortion of lower symmetry was looked for, except any that an order of spins or orbitals brings, so the crystal may be unstable against one.", "The hull is built from a list of measured and predicted phases of these elements, in the same method. Most of those were relaxed by a learned potential and then loosely by DFT, which in a few left the potential's cell as it was.", "The energies of the metals with a U, and of O₂, F₂ and Cl₂, each have a shift that is fitted to measured formation enthalpies.", "The states at the Fermi level are averaged over about 0.1 eV.", "A label such as O1 counts that element's sites, in the structure's order.", "The formation energy is relative to Ni's fitted energy, Co's fitted energy, fcc Rh and O₂'s fitted energy.", "Our list of phases has no other structure of this formula, so none was compared.", "The calculation leaves out spin–orbit coupling, which is strong on Rh, and can change or remove the moments, and with them the order and any gap.", "r²SCAN+U can choose the wrong magnetic order, or give one to a crystal that really has none."], "caution": "Some of these results are doubtful; see the notes after them.", "values": {"formation_energy_eV_per_atom": -1.157, "energy_above_hull_meV_per_atom": 25, "band_gap_eV": 0.0, "states_at_fermi_level_per_eV_per_atom": 0.38, "unenhanced_sommerfeld_coefficient_mJ_per_K2_per_mol_of_atoms": 0.9, "density_g_per_cm3": 6.35, "volume_Å3_per_atom": 10.62, "magnetic_order": "ferrimagnetic", "kind_of_order_is_decided_in_this_method": false, "net_moment_μB_per_formula_unit": 2.0, "dimensions_of_bonding": 3, "is_polar": false, "nearest_neighbours_Å": {"Co–O": 1.95, "Rh–O": 1.99, "Ni–O": 2.03}, "neighbours": {"Ni": "6 O (2 at 2.03, 2 at 2.04 and 2 at 2.06 Å) [NiO₆ octahedron, angles 84 to 96°]", "Co": "4 O (2 at 1.95 and 2 at 1.97 Å) [CoO₄ tetrahedron]", "Rh": "6 O (2 at 1.99 and 4 at 2.02 Å) [RhO₆ octahedron, angles 84 to 96°]", "O1": "1 Co at 1.95 Å, 1 Rh at 1.99 Å and 2 Ni at 2.03 and 2.04 Å", "O2": "1 Co at 1.97 Å, 2 Rh at 2.02 Å and 1 Ni at 2.06 Å"}, "shortest_distances_of_other_pairs_Å": {"Ni–Ni": 2.94, "Ni–Rh": 2.96, "Rh–Rh": 3.02, "Co–Rh": 3.45, "Ni–Co": 3.45, "Co–Co": 3.64}, "lowest_mixture_of_other_formulas": [{"formula": "NiO", "space_group": "Fm-3m", "share_of_atoms": 0.286, "formation_energy_eV_per_atom": -1.234, "structure_is_from": "the Materials Project"}, {"formula": "Co3O4", "space_group": "Fd-3m", "share_of_atoms": 0.25, "formation_energy_eV_per_atom": -1.309, "structure_is_from": "the Materials Project"}, {"formula": "CoRh2O4", "space_group": "Fd-3m", "share_of_atoms": 0.25, "formation_energy_eV_per_atom": -1.107, "structure_is_from": "the Materials Project"}, {"formula": "RhO2", "space_group": "P4_2/mnm", "share_of_atoms": 0.214, "formation_energy_eV_per_atom": -1.055, "structure_is_from": "the Materials Project"}], "energy_above_that_mixture_meV_per_atom": 25}, "structure": {"cell": {"a": 5.929, "c": 8.461}, "sites": [["Ni", "4a", 0, 0.2441, 0], ["Co", "4c", 0.2502, 0.2502, 0.375], ["Rh", "4b", 0.5, 0.2436, 0], ["O", "8d", 0.015, 0.2554, 0.7603], ["O", "8d", 0.2549, 0.4802, 0.9887]], "relaxed_in": "r²SCAN+U (U = 2.4 eV on Ni and 2.3 eV on Co)", "before_relaxation": {"source": "a calculated one from the Open Quantum Materials Database", "space_group": "P4_122", "cell": {"a": 5.933, "c": 8.325}, "sites": [["Ni", "4a", 0, 0.2432, 0], ["Co", "4c", 0.2471, 0.2471, 0.375], ["Rh", "4b", 0.5, 0.2476, 0], ["O", "8d", 0.0174, 0.2547, 0.7579], ["O", "8d", 0.2506, 0.4816, 0.9928]]}}, "notes_on_the_results": {"notes": ["Through its 6 O, Ni shares edges with 2 Ni and 4 Rh, and corners with 6 Co. Through its 4 O, Co shares corners with 6 Ni and 6 Rh. Through its 6 O, Rh shares edges with 4 Ni and 2 Rh, and corners with 6 Co.", "The magnetic order is undecided, since the lowest states are too close to rank with confidence.", "Occupations of the d shells' natural orbitals, out of 1 for each spin, with U = 2.3 eV on Co and 2.4 eV on Ni: Ni, majority 1.00 × 3, 0.98, 0.96 and minority 1.00 × 3, 0.17, 0.16; Co, majority 1.00, 0.99 × 4 and minority 0.95, 0.93, 0.12 × 2, 0.11.", "The electrons with a U may settle in several states, and this is the lowest that a search found in this cell.", "Its Fermi level lies about 0.4 eV below a gap of about 1.6 eV, with 4 holes between them for every 28 atoms.", "The crystal comes out as a metal with its U, which suits insulators: a U favours moments, and an order of charges or orbitals that would open a gap can be missed."]}, "run_times": {"relaxation_and_ground_state": ["The learned potential PET-OMat, first guess at the structure, which DFT may not use (28 atoms): 11 s on 4 vCPUs (AMD EPYC).", "r²SCAN+U single point (28 atoms, 36 k-points, spin-polarised): 10 min on 4 vCPUs (Intel Xeon).", "r²SCAN+U single point, 31 runs (28 atoms, 64 k-points, spin-polarised, light settings): 42 s to 2.7 min each on 16 vCPUs, summing to 38 min.", "r²SCAN+U search for the lowest filling of the orbitals, 2 runs (28 atoms, 8 k-points, spin-polarised, light settings): 52 s to 3.8 min each on 4 vCPUs (Intel Xeon).", "r²SCAN+U single point, 9 runs (28 atoms): from 27 s (36 k-points, spin-polarised) to 81 s (64 k-points, spin-polarised, light settings) on 4 vCPUs (Intel Xeon), summing to 9.1 min.", "r²SCAN+U single point, 29 runs (spin-polarised): from 19 s (56 atoms, 32 k-points, light settings) to 6.1 min (28 atoms, 288 k-points) on 16 vCPUs, summing to 21 min.", "r²SCAN+U relaxation, 5 runs (spin-polarised): from 55 s to 2.6 min (both of those: 28 atoms, 150 k-points, 6 steps) on 16 vCPUs, summing to 8.4 min.", "r²SCAN+U single point with band energies, 2 runs (28 atoms, 294 k-points, spin-polarised): 47 s (bands at 14 k-points) and 74 s (bands at 97 k-points) on 16 vCPUs (AMD EPYC).", "Together these used 20 vCPU-hours."]}}